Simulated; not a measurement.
{"formula": "HfZrS", "space_group": "P3m1", "property": "optical response and colour of a metal", "method": {"name": "r²SCAN", "program": "dft", "known_error": "In our tests on 21 metals, its reflectance near 633 nm missed the measured one by 4 percentage points in the median, but by 19 to 28 in copper, TiN and AuAl₂, and in an earlier test by 38 in VN."}, "notes": ["The spectrum is that of independent particles, without local fields or spin–orbit coupling. The free electrons' damping isn't calculated, but taken as 0.1 eV. The transitions between bands are smeared by 0.1 eV, and their lifetimes, which would smooth peaks and dips, are left out.", "A reflectance is a flat surface's at normal incidence, and the colour is that of its mirror reflection in daylight. They and ε are means over polarisations. The film is free-standing and has that mean ε, and the sunlight is AM1.5G. The sphere is far smaller than the wavelength, and a value for a range is a mean over photon energy. The dip is the lowest clear local minimum from 390 to 750 nm, and its place is only rough.", "The lowest plasmon is taken as the first energy at which ε₁ rises through zero with an ε₂ under 2, or under 5 if that zero is sharp. The strongest peak of energy loss can lie far higher. Over 8 eV ε₁ often grazes zero, so the plasmon can be many eV wide, and another zero could have counted. Its energy hasn't been tested against measurement."], "values": {"unscreened_plasma_energy_of_free_electrons_eV": 3.25, "least_unscreened_plasma_energy_over_polarisations_eV": 2.76, "polarisation_of_plasmon_and_onset": "along c", "lowest_plasmon_eV": 15.79, "interband_onset_eV": null, "reflectance_percent": {"450 nm": 45, "550 nm": 50, "633 nm": 47, "650 nm": 48}, "permittivity_at_633_nm": {"ε1": 4.8, "ε2": 17}, "dip_in_reflectance": {"wavelength_nm": 440, "reflectance_percent": 44}, "interband_ε2": {"0.5 eV": 32, "0.75 eV": 30, "1 eV": 29, "1.25 eV": 25, "1.5 eV": 23, "2 eV": 17, "3 eV": 15, "5 eV": 8.1}, "colour_CIELAB": {"L*": 76, "a*": -8, "b*": 2, "C*": 8}, "sunlight_absorbed_by_an_opaque_piece_percent": 47, "daylight_through_a_10_nm_film_percent": 22, "width_of_hyperbolic_range_eV": 0.0, "absorption_of_a_small_sphere_in_water_um2_per_um3": {"400 to 700 nm": 14, "700 to 1350 nm": 5.2}, "mean_interband_ε2_from_800_to_2500_nm": 28}, "structure": {"cell": {"a": 3.475, "c": 5.682}, "sites": [["Hf", "1a", 0, 0, 0], ["Zr", "1b", "1/3", "2/3", 0.4222], ["S", "1c", "2/3", "1/3", 0.7144]], "relaxed_in": "r²SCAN", "starting_structure": "a calculated one from the Alexandria database"}, "ground_state": {"method": "r²SCAN", "program": "dft", "energy_above_hull_meV_per_atom": 47, "magnetic_order": "none"}, "notes_on_the_results": {"notes": ["The free electrons' plasma energy is 3.25 eV (2.8 across c and 4.1 along c). The plasmon is given for light polarised along c, where the crystal conducts best. That polarisation's ε₁ first rises through zero at 0.77 eV, but with an ε₂ of 33 that is too damped to count as a plasmon. The lowest zero that is sharp, or has little loss, is the plasmon at 15.79 eV.", "Up to 8 eV, the mean ε₂ of the transitions between bands has a local peak of 25 at 2.4 eV. For light polarised along c, the ε₂ of the transitions between bands is already over 1 at 0.3 eV, the lowest energy that is looked at, so no onset is given. A clear window, in which it stays under 1 just above the plasmon, is looked for only where the plasmon lies under 5 eV.", "At 633 nm, depending on the polarisation, it reflects 48% across c and 45% along c, a contrast of 3 points.", "Between 0.5 and 5 eV, a small sphere of it in water absorbs with its most prominent peak at 2.00 eV, where its cross-section for each volume is 10 μm² per μm³ and ε is 3.8 + 14i for the polarisation that absorbs most. By 5 eV that cross-section has risen further, to 56. The sphere's plasmon needs ε₁ near −3.5 and a small ε₂.", "From 3.30 eV to 4.77 eV, ε₁ is negative for one polarisation and positive for another, and that is the widest of several such stretches. But to count as hyperbolic it has to be larger in size than ε₂ in both, and no such range is 0.05 eV wide. Within that stretch it comes nearest at 4.33 eV, where ε is −2.2 + 8.8i across c and 3.2 + 13i along c."]}, "run_times": {"this_property": ["r²SCAN single point with independent-particle optics (3 atoms, 1,176 k-points, 51 bands, k·p interpolation between the k-points): 34 s on 4 vCPUs (AMD EPYC)."]}}